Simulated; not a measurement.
{"formula": "Ba3In3Ga8", "space_group": "Immm", "property": "orbital make-up of the electronic states", "method": {"name": "r²SCAN, with Löwdin's projections of the states", "program": "our DFT code", "known_error": "In our tests on 61 crystals, our DFT code and VASP agreed within 0.05 eV on a centre and 1 point on a share nine times in ten, but another choice of orbitals often changes a share by 10 to 60% of itself, and typically moves a centre by 0.1 eV, or by 0.3 for an early metal's d and 0.7 for a metal's p."}, "notes": ["Our DFT code projects the states on free atoms' orbitals, made orthogonal by Löwdin's method, and our own script averages over energy, so counts and shares are approximate.", "A shell's centre is the mean energy of the middle 80% of its filled states, over all its element's atoms, and its marks are the means around their 10% and 90% points. Its count includes its share of the bonds, so a formally empty shell has one too.", "Energies are from the Fermi level, and states are counted down to −17 eV. A shell may have gaps between its marks, so its centre is a mean and needn't be a level. Weight in a distant band can pull a mark far out, and the centre too.", "Densities of states are of both spins, and are converged to about 5%, except beside narrow peaks and in dips. Those at the Fermi level are averaged over about 0.1 eV, so beside a steep edge they take in its tail.", "The rest of the states lies in shells that aren't named, such as most elements' outer s, or in no orbital, as between the atoms. Most metals' empty p shells aren't projected on, so their neighbours' counts and shares take in part of that weight.", "The empty d shell of Ba is projected on for the shares, and not for the counts.", "The d shell of Ba is wide enough to take in part of the neighbours' states, so its weight at the Fermi level can be too high.", "These states are calculated without spin–orbit coupling, which would split Ba 5p and In 5p."], "structure": {"cell": {"a": 4.639, "b": 10.348, "c": 14.483}, "sites": [["Ba", "2a", 0, 0, 0], ["Ba", "4i", 0, 0, 0.3123], ["In", "2d", 0.5, 0, 0.5], ["In", "4h", 0, 0.2158, 0.5], ["Ga", "8l", 0, 0.2638, 0.1623], ["Ga", "8l", 0, 0.3702, 0.3353]], "relaxed_in": "r²SCAN", "starting_structure": "a calculated one from the Alexandria database"}, "values": {"filled_shells": {"Ba 5p": {"electrons_per_atom": 5.9, "centre_eV": -13.65, "lower_mark_eV": -13.9, "upper_mark_eV": -12.3}, "In 5s": {"electrons_per_atom": 1.3, "centre_eV": -4.98, "lower_mark_eV": -8.1, "upper_mark_eV": -1.3}, "In 5p": {"electrons_per_atom": 2.0, "centre_eV": -2.89, "lower_mark_eV": -8.4, "upper_mark_eV": -0.5}, "Ga 4s": {"electrons_per_atom": 1.2, "centre_eV": -6.08, "lower_mark_eV": -8.9, "upper_mark_eV": -2.3}, "Ga 4p": {"electrons_per_atom": 2.2, "centre_eV": -2.94, "lower_mark_eV": -8.4, "upper_mark_eV": -0.6}}, "states_at_the_fermi_level_per_eV_per_atom": 0.35, "mean_states_per_eV_per_atom_in_ranges_from_the_fermi_level": {"−1.5 to 0 eV": 0.48, "−0.3 to 0 eV": 0.4, "0 to 0.3 eV": 0.33, "0 to 1.5 eV": 0.39}, "shares_at_the_fermi_level_percent": {"Ga 4p": 40, "Ba 5d": 22, "In 5p": 17, "Ga 4s": 9, "In 5s": 7, "the rest": 4}, "states_at_the_fermi_level_per_eV_per_atom_of_its_element": {"Ba 5d": 0.36, "In 5s": 0.12, "In 5p": 0.29, "Ga 4s": 0.057, "Ga 4p": 0.25}}, "ground_state": {"method": "r²SCAN", "program": "our DFT code", "energy_above_hull_meV_per_atom": 95, "magnetic_order": "none"}, "notes_on_the_results": {"notes": ["Within 1.5 eV of the Fermi level the density of states, per eV and atom and averaged over about 0.1 eV, is highest (0.72) at −1.30 eV. It stays above half of that from −2.48 to −0.03 eV, which reaches beyond those 1.5 eV. Within 1.5 eV of the Fermi level it is lowest (0.32) at +0.85 eV."]}, "run_times": {"this_property": ["Our DFT code, r²SCAN single point with density of states, 2 runs (14 atoms, 9×9×9 k-mesh, 16×16×16 k-mesh for the density of states): 2.1 to 3.9 min each on 16 vCPUs.", "Of these, the runs added for the analysis of the shells (methods run: r²SCAN) used 34 vCPU-minutes.", "Of these, the runs added for the analysis of the Fermi level (methods run: r²SCAN) used 63 vCPU-minutes.", "A calculation may also rest on runs that weren't added for it."]}}